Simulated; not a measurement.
{"formula": "Nb2VIn", "space_group": "P4/mmm", "property": "orbital make-up of the electronic states", "method": {"name": "r²SCAN, with Löwdin's projections of the states", "program": "our DFT code", "known_error": "In our tests on 61 crystals, our DFT code and VASP agreed within 0.05 eV on a centre and 1 point on a share nine times in ten, but another choice of orbitals often changes a share by 10 to 60% of itself, and typically moves a centre by 0.1 eV, or by 0.3 for an early metal's d and 0.7 for a metal's p."}, "notes": ["Our DFT code projects the states on free atoms' orbitals, made orthogonal by Löwdin's method, and our own script averages over energy, so counts and shares are approximate.", "A shell's centre is the mean energy of the middle 80% of its filled states, over all its element's atoms, and its marks are the means around their 10% and 90% points. Its count includes its share of the bonds, so a formally empty shell has one too.", "Energies are from the Fermi level, and states are counted down to −17 eV. A shell may have gaps between its marks, so its centre is a mean and needn't be a level. Weight in a distant band can pull a mark far out, and the centre too.", "Densities of states are of both spins, and are converged to about 5%, except beside narrow peaks and in dips. Those at the Fermi level are averaged over about 0.1 eV, so beside a steep edge they take in its tail.", "The rest of the states lies in shells that aren't named, such as most elements' outer s, or in no orbital, as between the atoms. Most metals' empty p shells aren't projected on, so their neighbours' counts and shares take in part of that weight.", "These states are calculated without spin–orbit coupling, which would split In 5p."], "structure": {"cell": {"a": 3.286, "c": 6.565}, "sites": [["Nb", "2g", 0, 0, 0.215], ["V", "1c", 0.5, 0.5, 0], ["In", "1d", 0.5, 0.5, 0.5]], "relaxed_in": "r²SCAN", "starting_structure": "a calculated one from the Alexandria database"}, "values": {"filled_shells": {"Nb 4d": {"electrons_per_atom": 4.3, "centre_eV": -2.02, "lower_mark_eV": -4.0, "upper_mark_eV": -0.6}, "V 3d": {"electrons_per_atom": 3.9, "centre_eV": -1.46, "lower_mark_eV": -3.1, "upper_mark_eV": -0.5}, "In 5s": {"electrons_per_atom": 1.0, "centre_eV": -6.47, "lower_mark_eV": -8.5, "upper_mark_eV": -3.3}, "In 5p": {"electrons_per_atom": 2.3, "centre_eV": -2.94, "lower_mark_eV": -6.4, "upper_mark_eV": -0.7}}, "states_at_the_fermi_level_per_eV_per_atom": 0.54, "mean_states_per_eV_per_atom_in_ranges_from_the_fermi_level": {"−1.5 to 0 eV": 1.09, "−0.3 to 0 eV": 0.44, "0 to 0.3 eV": 0.63, "0 to 1.5 eV": 0.85}, "shares_at_the_fermi_level_percent": {"Nb 4d": 58, "V 3d": 28, "In 5p": 7, "the rest": 7}, "states_at_the_fermi_level_per_eV_per_atom_of_its_element": {"Nb 4d": 0.62, "V 3d": 0.6, "In 5s": 0.008, "In 5p": 0.15}}, "ground_state": {"method": "r²SCAN", "program": "our DFT code", "energy_above_hull_meV_per_atom": 88, "magnetic_order": "none"}, "notes_on_the_results": {"notes": ["Within 1.5 eV of the Fermi level the density of states, per eV and atom and averaged over about 0.1 eV, is highest (1.79) at −1.35 eV. It stays above half of that from −2.18 to −0.43 eV, which reaches beyond those 1.5 eV. Within 1.5 eV of the Fermi level it is lowest (0.41) at −0.15 eV."]}, "run_times": {"this_property": ["Our DFT code, r²SCAN single point with density of states (4 atoms, 726 k-points, 4,000-point k-mesh for the density of states): 17 s on 4 vCPUs (Intel Xeon)."]}}